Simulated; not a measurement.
{"formula": "Ag4Au4Bi", "space_group": "I4/mmm", "property": "electric field gradients and quadrupole couplings", "method": {"name": "r²SCAN", "program": "dft", "known_error": "These runs use's own PAW data, which differ from the ground state's."}, "notes": ["Spin–orbit coupling is left out, which can move the gradients at and beside Au and Bi. In our tests it moved some heavy elements' by next to nothing, and Bi's in Bi₂Se₃ by over half."], "caution": "Some of these results are doubtful; see the notes after them.", "values": {"sites": {"Ag": {"Vzz_1e21_V_per_m2": 1.76, "asymmetry": 0.71}, "Au": {"Vzz_1e21_V_per_m2": -2.63, "asymmetry": 0.14, "isotope": "197Au", "quadrupole_coupling_size_MHz": 34.8, "highest_NQR_line_MHz": 17.5}, "Bi": {"Vzz_1e21_V_per_m2": -25.4, "asymmetry": 0.0, "Vzz_axis": "along c", "isotope": "209Bi", "quadrupole_coupling_size_MHz": 259, "highest_NQR_line_MHz": 43.2}}}, "structure": {"cell": {"a": 8.852, "c": 4.305}, "sites": [["Ag", "8h", 0.3259, 0.3259, 0], ["Au", "8i", 0.3388, 0, 0], ["Bi", "2a", 0, 0, 0]], "relaxed_in": "r²SCAN", "starting_structure": "a calculated one from the Alexandria database"}, "ground_state": {"method": "r²SCAN", "program": "dft", "energy_above_hull_meV_per_atom": 78, "magnetic_order": "none"}, "notes_on_the_results": {"notes": ["The gradients are for atoms at rest. Vzz is the tensor's principal value of largest size. A coupling is the size of eQVzz/h, for the isotope's tabulated quadrupole moment Q (Stone, IAEA, INDC(NDS)-0833, 2021, and for Bi arXiv:2503.19488).", "By Löwdin's projections in the DFT code, Bi's p orbital along the axis of Vzz holds 1.28 electrons, and the two across it 1.17 each on average. These counts move charge from anions to cations, so they compare only between sites with like neighbours, and to about 0.03 electron. In our tests an imbalance of under 0.2 electron followed the gradient poorly.", "The gradient at Au is less sure than the known error says. Those of linear gold(I) were 11 to 38% too small, and those of square-planar gold(III) up to 1.9 mm/s off, most of all where the measured one is near zero.", "At Ag and Au, a coarser mesh of k-points may change the gradient by up to a quarter, or by 0.04 × 10²¹ V/m² where it is small."]}, "run_times": {"this_property": ["r²SCAN single point with electric field gradients (9 atoms, 2,560 k-points): 3.0 min on 4 vCPUs (Intel Xeon).", "r²SCAN single point with electric field gradients on a coarser k-mesh as a check (9 atoms, 1,215 k-points): 42 s on 4 vCPUs (Intel Xeon).", "r²SCAN single point (9 atoms, 648 k-points): 50 s on 4 vCPUs (Intel Xeon).", "Together these used 18 vCPU-minutes."]}}